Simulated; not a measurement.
{"step": "H2O* → OH* + H*", "covered_by": "PhMe*, 2 in the cell, or 1.1 a nm²", "abbreviations": {"PhMe": "toluene, C7H8"}, "face": "Mo(110)", "about": "Part of a network of reactions for the thermal atomic layer deposition of Mo on itself. The slab was cut from the crystal at rev-vdW-DF2's lattice (a = 3.149 Å), and is 6.7 Å thick, with its lowest 50% of atoms held. In rev-vdW-DF2's tests of this slab with Cl, CO and an adatom, a finer k-mesh than the energies' moved an energy of adsorption by up to 0.03 eV (1.5%), a wider cell (where the site was the same) by 0.02 eV (0.8%), and more held layers by 0.02 eV (0.9%), where the percentages are of those energies' mean size. ", "method": "Plane-wave PAW DFT in our DFT code. rev-vdW-DF2 made the structures and vibrations, from starts that learned potentials proposed, and r²SCAN+rVV10, optB88-vdW and RPBE are single points on those structures. optB88-vdW is close kin to rev-vdW-DF2, so their agreement shows little. RPBE has no dispersion, so it binds large fragments too weakly, to the slab and to each other. A star marks what is adsorbed. Energies are electronic, with no zero-point energy unless they say so. PET-MAD ran with D3 dispersion. The slab is Mo100, with its lowest 50 atoms held, in a cell of 1.75 nm² by 25 Å, with a dipole correction. Its k-mesh is 2×2 shifted for structures and 3×3 for energies, which are extrapolated from a Gaussian smearing of 0.2 eV. Each energy had a search for lower electronic states. rev-vdW-DF2's also tested for a magnet, and the other methods have spin only where it found one. In a bond or a structure the slab's atoms are marked (s) and the layer's (l), and z is from the slab's highest atom under the layer alone. Atoms count as bonded within 1.22 times the sum of their covalent radii plus 0.1 Å, and hollows of different stacking aren't told apart. Wavenumbers are with the slab held still, so by the reduced mass the stretch of a bond to one of its atoms is too low, by up to about half where that atom is much the lighter. The layer is held still too, so the stretch of a heavy atom's bond to one of its light atoms can be several times too low. The layer's copies are spectators, and whatever the equation names is added to them. Every structure has that same count, which stay whole on the slab but are arranged anew, and its energy is taken against the layer alone, as its own search arranged it, which needn't be the lowest way. What is added can squeeze the spectators into the rest of a small cell, which can cost more than on a wide face at this coverage. Only a metal atom that is added, bare or in a complex, may bond to spectators, and not if one of its ligands is their like. Any other bond to one counts as another species, and so as another step. Whether such a layer would form, or last at a process's temperature, isn't tested here. Each reactant and product is at its lowest found, in a cell of its own with the whole layer.", "the_layer_alone_in_rev-vdW-DF2": {"copies_by_their_bonds": {"C to 1 Mo (×3); C to 2 Mo (×2); C to 3 Mo": 2}}, "search": "The learned potential PET-MAD began 18 scans and 40 guesses with the bonds half made, tried tops in 96 further arrangements of the spectators, and refined the lowest. DFT tried 3 of its lowest paths, and a lower one may exist. Moves between sites, of the spectators too, are taken to be faster than the step.", "known_errors": ["Against 15 barriers of small molecules on Ru, Rh, Ir and NiAl, derived from measurements (three are those of functionals that match molecular beams, one of them RPBE), the mean absolute error was 0.41 eV (46% of the mean size) in rev-vdW-DF2, 0.50 (55%) in r²SCAN+rVV10, 0.35 (39%) in optB88-vdW and 0.16 (18%) in RPBE. On average rev-vdW-DF2 put the 7 from the gas 0.56 eV (77%) too low, the 5 splittings on the surface 0.29 eV (31%) too low and the 3 recombinations 0.28 eV (22%) too high. In rev-vdW-DF2, 29 differences between them of over 0.2 eV (0.87 on average) were 58% off, and 86% had the right sign. So rev-vdW-DF2 missed our pass mark (0.2 eV and 25%, with differences under 50% off and 85% right in sign). RPBE met it. Trends between faces are barely tested. No measured case had a halogen, a precursor or a large ligand, or was on Mo or a silicide.", "That check is of clean faces. Among spectators only two values were checked, water's binding among O on Ru and CO's barrier to burning among O on Rh (with 0.44 of a layer, against the measured 0.5), and the mean absolute error was 0.18 eV (20% of the mean size) in rev-vdW-DF2, 0.33 (37%) in r²SCAN+rVV10, 0.18 (21%) in optB88-vdW and 0.27 (30%) in RPBE. These are too few for a pass.", "A lower arrangement may exist. A fragment that is no step's reactant has seldom had such a start.", "Of 161 random states and tops on covered faces, a search twice as long from another seed found one lower by over 0.1 eV for 29 (18%), by 1.12 eV at most, and only a higher one for 25. It found one for 1 of the 2 that had none.", "In 14 random cases with no spin in the narrower cells, VASP's r²SCAN+rVV10 gave the saddles' heights over their two ends within 0.008 eV of this program's on average (1.0% of their mean size), and 0.04 eV at worst."], "outcome": "The top is a saddle that was converged on DFT's forces, with a negative curvature along its mode. DFT relaxations from its two sides gave the structures before and after it. Those could stop at 0.05 eV/Å, so either may be a shelf and no true minimum.", "top_above_the_reactants_eV": {"covered": {"rev-vdW-DF2": 0.39, "r²SCAN+rVV10": 0.38, "optB88-vdW": 0.42, "RPBE": 0.59, "range": "0.21 eV, 47% of their mean size (0.04 eV without RPBE)"}, "clean": {"rev-vdW-DF2": 0.37, "r²SCAN+rVV10": 0.37, "optB88-vdW": 0.4, "RPBE": 0.54}}, "top_above_the_free_molecule_eV": {"covered": {"rev-vdW-DF2": -0.24, "r²SCAN+rVV10": -0.35, "optB88-vdW": -0.22, "RPBE": 0.36, "range": "0.71 eV, 243% of their mean size (0.13 eV without RPBE)", "signs": "differ, but only by RPBE's"}, "clean": {"rev-vdW-DF2": -0.31, "r²SCAN+rVV10": -0.43, "optB88-vdW": -0.28, "RPBE": 0.25}}, "top_above_the_products_eV": {"covered": {"rev-vdW-DF2": 1.83, "r²SCAN+rVV10": 1.98, "optB88-vdW": 1.87, "RPBE": 1.76, "range": "0.22 eV, 12% of their mean size (0.15 eV without RPBE)"}, "clean": {"rev-vdW-DF2": 1.81, "r²SCAN+rVV10": 1.95, "optB88-vdW": 1.86, "RPBE": 1.71}}, "reaction_energy_eV": {"covered": {"rev-vdW-DF2": -1.44, "r²SCAN+rVV10": -1.59, "optB88-vdW": -1.44, "RPBE": -1.17, "range": "0.42 eV, 30% of their mean size (0.15 eV without RPBE)", "signs": "agree"}, "clean": {"rev-vdW-DF2": -1.43, "r²SCAN+rVV10": -1.58, "optB88-vdW": -1.45, "RPBE": -1.17}}, "rise_of_the_top_from_the_clean_face_eV": {"rev-vdW-DF2": 0.07, "r²SCAN+rVV10": 0.08, "optB88-vdW": 0.06, "RPBE": 0.11, "range": "0.05 eV, of values near zero (0.02 eV without RPBE)", "signs": "agree"}, "rates": {"about": "By transition-state theory, at kT/h over the highest in free energy of the top and the two sides, with no tunnelling, diffusion or count of equivalent paths. Where two fragments meet, a constant is per site, and is to be multiplied by both coverages. The adsorbate's atoms vibrate harmonically on a rigid slab, with imaginary modes and those under 50 cm⁻¹ raised to that, which understates the entropy of what is loosely bound. They leave out the layer's own vibrations and the entropy of its arrangements.", "°C": [200, 300, 400], "forward": {"rev-vdW-DF2_zero_point_change_to_the_top_eV": -0.18, "rev-vdW-DF2_prefactor_over_the_top_at_300_°C_per_s": "1.2e+12", "log10_rate_constant_per_s": {"rev-vdW-DF2": [9.8, 10.2, 10.5], "r²SCAN+rVV10": [9.9, 10.3, 10.6], "optB88-vdW": [9.5, 10.0, 10.3], "RPBE": [7.7, 8.5, 9.0], "range": [2.2, 1.8, 1.6], "range_without_RPBE": [0.4, 0.3, 0.3]}}, "backward": {"rev-vdW-DF2_zero_point_change_to_the_top_eV": -0.07, "rev-vdW-DF2_prefactor_over_the_top_at_300_°C_per_s": "2.7e+13", "log10_rate_constant_per_s": {"rev-vdW-DF2": [-5.4, -2.1, 0.3], "r²SCAN+rVV10": [-7.0, -3.3, -0.8], "optB88-vdW": [-5.8, -2.4, 0.1], "RPBE": [-4.6, -1.4, 0.9], "range": [2.4, 1.9, 1.7], "range_without_RPBE": [1.6, 1.2, 1.1]}}, "from_the_gas": {"about": "Of an ideal gas that is trapped at every collision, and then either leaves or takes this step, on 15 sites a nm². It assumes a free way to where the path begins, which may be a ready hole in the layer, so the real chance may be orders of magnitude lower.", "collisions_per_site_and_s_at_10_Pa": [19000.0, 17000.0, 16000.0], "log10_chance_per_collision_if_the_way_in_is_free": {"rev-vdW-DF2": [0.0, -0.2, -0.3], "r²SCAN+rVV10": [0.0, 0.0, -0.1], "optB88-vdW": [-0.1, -0.2, -0.4], "RPBE": [-5.5, -5.0, -4.5], "range": [5.5, 5.0, 4.4], "range_without_RPBE": [0.1, 0.2, 0.3]}}}, "in_rev-vdW-DF2": {"apart": {"H2O*": "O to 1 Mo", "H*": "H to 3 Mo", "OH*": "O to 3 Mo"}, "along_the_path": {"before": {"eV_against_the_top_on_the_structures_mesh": -0.37, "parting_O1–H2_Å": 0.98, "bonded": "O to 1 Mo"}, "top": {"eV_against_the_top_on_the_structures_mesh": 0.0, "parting_O1–H2_Å": 1.19, "bonded": "O to 2 Mo; H to 1 Mo"}, "after": {"eV_against_the_top_on_the_structures_mesh": -1.54, "parting_O1–H2_Å": 2.37, "bonded": "O to 2 Mo; H to 2 Mo"}}, "at_the_top": {"bonds_to_the_slab_Å": {"O1–Mo(s)": [2.34, 2.35], "H2–Mo(s)": [2.15]}, "own_bonds_Å": {"O1–H2": 1.19, "O1–H3": 0.98}, "bader_charge_e": -0.39, "bader_charges_e": {"O1": -1.16, "H2": 0.22, "H3": 0.55}, "work_function_eV": {"the_layer_alone": 3.99, "with_it": 3.87}, "wavenumbers_cm-1": "1153i 149 173 294 424 548 879 1247 3469", "to_the_nearest_spectators_Å": ["O1–H(l) 2.51", "H2–H(l) 2.98"], "structure_Å": "O1 0.00 0.00 1.76; H2 -1.11 0.32 1.46; H3 0.47 0.52 2.45; Mo(s) 0.84 -1.17 -0.09; Mo(s) -0.14 1.39 -0.13; H(l) 0.51 -2.34 2.51; H(l) -3.64 1.08 2.84"}}, "notes": ["Some of the clean face's values are from a cell of another width."], "doubts": ["The barrier to getting through the layer from the gas has no estimate here, and may be what limits this step."], "run_times": ["a search for a fragment's layers with the learned potential PET-MAD (175 atoms): 1,630 s on 16 vCPUs (AMD EPYC).", "anneals by molecular dynamics, and relaxations with a learned potential, and not DFT (130 atoms): 56 s on one shared H100.", "relaxations with a learned potential, and not DFT (130 atoms): 2 s on one shared H100.", "rev-vdW-DF2 relaxation of a slab in our DFT code, 4 runs (130 atoms): 280 to 447 s each on 16 vCPUs (AMD EPYC).", "rev-vdW-DF2 single point on a slab in our DFT code, with a search for lower electronic states, 3 runs (130 to 133 atoms): 67 to 1,207 s each on 16 vCPUs (AMD EPYC, Intel Xeon).", "a search for a fragment's poses with the learned potential PET-MAD (103 atoms): 180 s on 16 vCPUs (Intel Xeon).", "a search for a step's saddles with the learned potential PET-MAD, 2 runs (103 to 133 atoms): 1,016 to 1,645 s each on 16 vCPUs (AMD EPYC).", "a search for a fragment's poses among spectators with the learned potential PET-MAD (133 atoms): 790 s on 16 vCPUs (Intel Xeon).", "rev-vdW-DF2 search for a saddle and its ends in our DFT code, with the learned potential PET-MAD choosing the steps (133 atoms): 2,125 s on 16 vCPUs (AMD EPYC).", "r²SCAN+rVV10 single point on a slab in our DFT code, with a search for lower electronic states, 2 runs (130 to 133 atoms): 367 to 446 s each on 16 vCPUs (AMD EPYC, Intel Xeon).", "optB88-vdW single point on a slab in our DFT code, with a search for lower electronic states, 2 runs (130 to 133 atoms): 108 to 153 s each on 16 vCPUs (AMD EPYC).", "RPBE single point on a slab in our DFT code, with a search for lower electronic states, 2 runs (130 to 133 atoms): 120 to 145 s each on 16 vCPUs (AMD EPYC, Intel Xeon).", "rev-vdW-DF2 force constants of an adsorbate by finite differences in our DFT code (133 atoms): 620 s on 16 vCPUs (AMD EPYC)."]}